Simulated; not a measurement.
{"formula": "Ti8CrGe2", "space_group": "Immm", "property": "electric field gradients and quadrupole couplings", "method": {"name": "r²SCAN", "program": "dft", "known_error": "In our tests on 74 crystals, none a known magnet or with a U, 83 quadrupole couplings lay typically 10% from the measured ones, but small ones can be far off, and in four salts with nearly degenerate d orbitals Fe's Mössbauer splittings were mostly 1.6 to 3 times too large."}, "notes": ["The gradients are for atoms at rest. Vzz is the tensor's principal value of largest size. A coupling is the size of eQVzz/h, for the isotope's tabulated quadrupole moment Q (Stone, IAEA, INDC(NDS)-0833, 2021). A site's number counts its element's sites in the structure's order.", "The gradients are those of the magnetic state, whose order, uneven filling of the orbitals or slight distortion can give a site a gradient or an asymmetry that the structure's symmetry forbids. Where it makes a site's atoms differ, the largest is given. An NQR line leaves out the hyperfine field of that order, which would split it.", "The remaining notes are on the crystal's structure and ground state.", "r²SCAN puts the magnetic metals Cr, Fe and Co too low in energy beside many of their compounds, so one that has been made can seem unstable, most of all where that element is among its competing phases.", "r²SCAN can give a metal moments that are too large, or that the real one lacks, and can choose the wrong order."], "caution": "Some of these results are doubtful; see the notes after them.", "values": {"sites": {"Ti1": {"Vzz_1e21_V_per_m2": 1.81, "asymmetry": 0.38, "Vzz_axis": "along b (towards a neighbouring Ti)", "isotope": "49Ti", "quadrupole_coupling_size_MHz": 10.8, "highest_NQR_line_MHz": 2.28}, "Ti2": {"Vzz_1e21_V_per_m2": 3.43, "asymmetry": 0.59, "Vzz_axis": "along b (towards a neighbouring Ge)", "isotope": "49Ti", "quadrupole_coupling_size_MHz": 20.5, "highest_NQR_line_MHz": 4.23}, "Ti3": {"Vzz_1e21_V_per_m2": 4.43, "asymmetry": 0.37, "Vzz_axis": "at 80° to its shortest bond (to Cr)", "isotope": "49Ti", "quadrupole_coupling_size_MHz": 26.4, "highest_NQR_line_MHz": 5.59}, "Cr": {"Vzz_1e21_V_per_m2": 5.22, "asymmetry": 0.79, "isotope": "53Cr", "quadrupole_coupling_size_MHz": 18.9, "highest_NQR_line_MHz": 10.4}, "Ge": {"Vzz_1e21_V_per_m2": 3.06, "asymmetry": 0.91, "isotope": "73Ge", "quadrupole_coupling_size_MHz": 14.5, "highest_NQR_line_MHz": 2.24}}}, "structure": {"cell": {"a": 4.556, "b": 6.002, "c": 12.92}, "sites": [["Ti", "4g", 0, 0.261, 0], ["Ti", "4i", 0, 0, 0.1763], ["Ti", "8l", 0, 0.2332, 0.3658], ["Cr", "2b", 0, 0.5, 0.5], ["Ge", "4j", 0.5, 0, 0.3136]], "relaxed_in": "r²SCAN", "starting_structure": "a calculated one from the Alexandria database"}, "ground_state": {"method": "r²SCAN", "program": "dft", "energy_above_hull_meV_per_atom": 100, "magnetic_order": "antiferromagnetic"}, "notes_on_the_results": {"notes": ["At Cr and Ge, a coarser mesh of k-points may change the gradient by up to a quarter, or by 0.04 × 10²¹ V/m² where it is small.", "Where the asymmetry is near 1, Vzz's sign and axis say little."]}, "run_times": {"this_property": ["r²SCAN single point with electric field gradients, 2 runs (22 atoms, spin-polarised): 2.8 min (252 k-points) and 5.2 min (576 k-points) on 16 vCPUs (Intel Xeon)."]}}